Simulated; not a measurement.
{"formula": "MgSnN2", "space_group": "I-42d", "property": "Raman spectrum", "method": {"name": "harmonic modes at Γ, from force constants, Born charges and Raman tensors by perturbation theory in r²SCAN, with Placzek's formula for a powder's areas at 532 nm and 300 K, off resonance", "program": "The DFT code, with our own scripts for the modes, their symmetries and their areas", "known_error": "In our tests on 40 insulators, half of 110 measured Raman lines were met within 1.4%, and nine in ten within 7%; the line of largest area was the one that is measured strongest in 8 of 10 crystals (whose spectra we took from memory), and no efficiency was set against a measured one."}, "notes": ["Strongest means of largest area. Widths aren't calculated, and a narrow line may stand taller.", "Only a few kinds of bond are examined in naming a mode's motion, so it may also stretch others.", "Stability away from Γ wasn't calculated.", "The values leave out spin–orbit coupling.", "The remaining notes are on the crystal's structure and ground state.", "The gap in r²SCAN is typically 20 to 30% too narrow, by our tests."], "caution": "Some of these results are doubtful; see the notes after them.", "structure": {"cell": {"a": 4.83, "c": 9.564}, "sites": [["Mg", "4a", 0, 0, 0], ["Sn", "4b", 0, 0, 0.5], ["N", "8d", 0.254, 0.25, 0.125]], "relaxed_in": "r²SCAN", "starting_structure": "a calculated one from the Open Quantum Materials Database"}, "values": {"lines_allowed_by_symmetry": 13, "strongest_line_cm-1": 559, "strongest_line_percent_of_area": 63, "strongest_line_efficiency_1e-9_per_cm_per_sr": 730, "total_efficiency_1e-9_per_cm_per_sr": 1200, "lines": [{"frequency_cm-1": 169, "symmetry": "E", "area_percent_of_strongest": "<1", "kinetic_energy_and_motion": "Sn 88%"}, {"frequency_cm-1": 207, "symmetry": "B1", "area_percent_of_strongest": "<1", "kinetic_energy_and_motion": "Sn 81%"}, {"frequency_cm-1": 233, "symmetry": "B2", "area_percent_of_strongest": 2, "kinetic_energy_and_motion": "Mg 59%, Sn 24%, N 17%"}, {"frequency_cm-1": 277, "symmetry": "E", "area_percent_of_strongest": 11, "kinetic_energy_and_motion": "Mg 60%, N 24%, Sn 16%"}, {"frequency_cm-1": 336, "symmetry": "E", "area_percent_of_strongest": "<1", "kinetic_energy_and_motion": "Mg 83%"}, {"frequency_cm-1": 373, "symmetry": "B1", "area_percent_of_strongest": "<1", "kinetic_energy_and_motion": "Mg 81%, Sn 17%"}, {"frequency_cm-1": 481, "symmetry": "E", "area_percent_of_strongest": 3, "kinetic_energy_and_motion": "N 71%, Mg 29%; stretches Mg–N"}, {"frequency_cm-1": 492, "symmetry": "B2", "area_percent_of_strongest": 3, "kinetic_energy_and_motion": "N 72%, Mg 26%; stretches Mg–N"}, {"frequency_cm-1": 538, "symmetry": "E", "area_percent_of_strongest": 15, "kinetic_energy_and_motion": "N 84%; stretches Sn–N and Mg–N"}, {"frequency_cm-1": 559, "symmetry": "A1", "area_percent_of_strongest": 100, "kinetic_energy_and_motion": "N 100%; stretches Sn–N and Mg–N"}, {"frequency_cm-1": 597, "symmetry": "B1", "area_percent_of_strongest": "<1", "kinetic_energy_and_motion": "N 93%; stretches Sn–N and Mg–N"}, {"frequency_cm-1": 607, "symmetry": "E", "area_percent_of_strongest": 14, "kinetic_energy_and_motion": "N 94%; stretches Sn–N"}, {"frequency_cm-1": 621, "symmetry": "B2", "area_percent_of_strongest": 8, "kinetic_energy_and_motion": "N 95%; stretches Sn–N"}], "optical_modes_by_where_symmetry_allows_them": {"Raman": "A1 + 3B1", "Raman and infrared": "3B2 + 6E", "neither Raman nor infrared": "2A2"}, "mean_electronic_permittivity": 5.65}, "ground_state": {"method": "r²SCAN", "program": "dft", "energy_above_hull_meV_per_atom": 21, "magnetic_order": "none"}, "notes_on_the_results": {"notes": ["In the vibration at 559 cm⁻¹, with the largest move of an atom taken as 0.1 Å, the first-order changes of length include +0.06 Å for Sn–N (2.07 Å long) and −0.06 Å for Mg–N (2.10 Å long).", "With a least direct gap of only 1.50 eV in r²SCAN, the Raman strengths are rough, and in our test a gap of 1.2 eV gave ZnO the wrong strongest line. They grow fast as a gap narrows, so any error in the gap shows in them, and a laser of 2.33 eV that is near the real gap, or above it, gives other strengths, by resonance.", "Polar modes are given at their transverse frequencies, with only the Raman area that is scattered within about 15 cm⁻¹ of those. Their longitudinal and oblique waves scatter at other frequencies, up to 707 cm⁻¹, and are left out of the lines, the total and the shares.", "The remaining notes are on the crystal's structure and ground state.", "The crystal lies 21 meV per atom above another structure of this formula, one from the Materials Project in space group Pna2_1."]}, "run_times": {"this_property": ["r²SCAN DFPT Γ-point phonons, permittivity and Born charges with their ground state (8 atoms, 200 k-points, further k-points of its own for the field's response): 28 s on 16 vCPUs (AMD EPYC).", "r²SCAN DFPT Raman tensors and χ⁽²⁾ with their ground state (8 atoms, 5×5×5 k-mesh, 9×9×9 k-mesh for the density and further k-points of its own for the field's response): 85 s on 16 vCPUs (AMD EPYC).", "Together these used 30 vCPU-minutes."]}}